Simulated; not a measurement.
{"material": "amorphous SiO₂/largely crystalline HfO₂ with an oxide layer of 50% Ba and 50% Pa", "family": "dipole layers between amorphous silica and largely crystalline hafnia", "design": {"dopant": "Ba", "codopant": "Pa", "share": 50}, "added_cations_1e14_per_cm2": {"Ba": 3.63, "Pa": 3.63}, "method": "Learned potentials made this structure. NEP89 quenched the two films, and PET-MAD relaxed them, and then, with every mass set to 25 u, melted the middle of the stack at 5000 K, held it at 3200 K for 4.5 ps, cooled it to 1400 K in 9 ps and then to 100 K, and relaxed it. r²SCAN at 500 eV (PAW, Γ point, dipole correction) then relaxed it for up to 12 steps, towards 0.12 eV/Å. Atoms tagged 0 stayed where the potentials put them, and those tagged 2 moved as one body. The undoped stacks' and crystalline oxides' values were calculated beforehand in the DFT code, with the same PAW files. A threshold shift is the vacuum step of a blank, which is the same stack with a layer of HfO₂, less this stack's.", "check_against_measurements": "This method missed its check: for six elements, differences between mean shifts were 0.32 V off, where 0.25 was allowed and predicting no change gives 0.44. That supports a large change's direction, and not its size. The other quantities are unchecked. No measured shift was compared for Ba. No measured shift was compared for Pa.", "limits": "There is no silicon channel, gate metal or fixed charge, and the layer was put at the interface by hand. The potentials have no explicit long-range electrostatics. PET-MAD's energies favour large dipoles more than r²SCAN's do, so it probably exaggerates differences between layers. The slab's free faces can set its gap. The melt's height is fixed by an assumed volume for each oxide, which the added thickness mostly repeats.", "note": "This is one small glass. Its step scatters from glass to glass by 0.6 to 1.2 V, depending on the layer, so only the mean of many is a prediction. A state's shares are as the DFT code divides it among the atoms, and another division would give other shares.", "zero_of_the_shifts": "The blank only adds HfO₂ to HfO₂, which should shift nothing, yet its vacuum step lies 0.26 ± 0.05 V from that of the stack with no layer, for an unknown cause. So the zero of these shifts is unsure by about that much, and those from the blank were mostly more negative than the measured ones.", "threshold_shift_of_all_cells_V": {"mean": -0.665, "standard_error": 0.073, "cells": 128, "mean_from_the_stack_with_no_layer": -0.401}, "r2SCAN": {"vacuum_step_hafnia_less_silica_eV": -1.431, "slab_gap_eV": 2.589, "highest_filled_state_shares": {"O": 0.93, "Si": 0.05, "Hf": 0.0, "Pa": 0.0, "Ba": 0.02}, "lowest_empty_state_shares": {"O": 0.16, "Si": 0.0, "Hf": 0.03, "Pa": 0.81, "Ba": 0.0}, "threshold_shift_V": 0.663, "largest_force_left_eV_per_angstrom": 0.108, "dopants": {"Ba": {"effective_coordination_number": 4.74, "oxygen_bond_angstrom": 2.689, "share_of_its_oxygens_on_Si": 0.59, "share_of_its_oxygens_on_Hf": 0.24}, "Pa": {"effective_coordination_number": 5.32, "oxygen_bond_angstrom": 2.164, "share_of_its_oxygens_on_Si": 0.1, "share_of_its_oxygens_on_Hf": 0.7}}, "Si_O_Si_bridges": 44, "oxygens_on_one_Si": 8, "O_O_bonds": 0}, "structure_from_the_learned_potentials": {"cell_angstrom": [10.5, 10.5, 30.0], "elements": "O Si Si O O Si Si O O Si O O O O O O Si Si O O O O O Si O O O O O Si O O Si Si Si O O O O O Si O Si O O Si O Si O O O O O O Si Si Si O Si O Si O O O O O Si Si Si O O O O O Hf O O O O O Hf O Hf O Hf O O O O Hf O O O O O Hf O Hf Hf O Hf O O Hf Hf O O O O Hf O O Hf O O Hf Hf O Hf Hf O Hf Hf O O O Hf O O O O Hf O Hf O O Hf Hf O O O O O O O Pa O Ba O O O O O Ba Pa O Ba O O O O Pa O Pa O Ba", "tags": "1000100101101101111100110000111110100111001011001001100111001011001001112222122121212212112222211222212112121122122112121111112121122112221111111111111111111111111111", "positions_angstrom": [[10.161, 5.754, 14.486], [0.858, 0.258, 6.684], [0.683, 7.931, 6.336], [0.767, 7.976, 7.967], [7.885, 4.305, 14.303], [5.648, 7.048, 6.591], [1.409, 3.101, 6.749], [4.148, 6.09, 12.523], [6.904, 7.275, 5.539], [4.722, 1.232, 10.272], [8.134, 10.307, 11.671], [8.52, 2.298, 8.212], [7.556, 1.692, 13.322], [3.272, 6.374, 18.614], [2.857, 6.079, 8.056], [3.531, 2.309, 10.175], [2.895, 7.012, 12.03], [8.145, 2.704, 14.445], [2.676, 0.493, 12.323], [1.678, 9.267, 10.46], [10.346, 3.455, 6.491], [1.143, 9.414, 5.802], [7.354, 2.248, 15.797], [8.389, 9.244, 10.422], [4.306, 6.373, 5.935], [8.108, 4.556, 6.99], [7.948, 8.412, 7.623], [8.141, 2.042, 5.739], [8.472, 7.838, 11.168], [7.285, 2.437, 9.281], [8.844, 5.55, 12.195], [2.669, 6.93, 10.437], [5.17, 5.154, 11.557], [8.178, 8.204, 6.003], [7.231, 1.18, 11.84], [1.36, 10.481, 8.207], [1.685, 6.778, 5.808], [0.898, 2.171, 10.805], [6.934, 9.397, 9.642], [3.369, 8.531, 12.284], [8.206, 0.493, 6.292], [6.148, 6.028, 7.739], [8.657, 5.704, 13.828], [6.993, 0.261, 7.387], [1.678, 4.141, 14.338], [2.983, 9.805, 11.327], [1.627, 2.932, 8.336], [8.802, 3.104, 6.815], [9.802, 9.472, 9.643], [5.395, 8.51, 7.32], [6.852, 3.969, 9.241], [7.91, 2.138, 10.739], [4.515, 5.151, 10.048], [9.749, 0.4, 6.806], [2.838, 5.842, 6.462], [1.971, 2.877, 9.926], [8.025, 6.299, 11.006], [6.469, 6.128, 11.364], [6.639, 9.308, 8.056], [1.596, 1.596, 6.116], [1.278, 5.693, 14.178], [2.412, 4.269, 6.176], [5.62, 1.096, 11.68], [5.88, 1.596, 9.182], [9.667, 7.594, 5.813], [8.064, 9.692, 5.297], [3.027, 5.604, 9.602], [0.899, 9.18, 9.058], [7.376, 5.182, 8.308], [8.307, 5.959, 9.417], [8.786, 6.692, 18.995], [2.041, 4.489, 10.198], [4.642, 6.563, 22.891], [4.312, 8.312, 24.702], [3.163, 10.063, 24.276], [7.121, 4.813, 24.656], [8.581, 8.323, 20.889], [9.565, 8.316, 24.699], [7.164, 10.066, 22.696], [0.767, 1.31, 20.984], [0.5, 1.313, 23.17], [0.106, 8.15, 17.279], [5.756, 4.812, 23.178], [6.079, 8.333, 21.001], [3.166, 3.062, 24.274], [1.869, 4.818, 24.652], [5.865, 8.309, 16.941], [7.169, 6.557, 22.694], [5.996, 1.335, 21.079], [7.376, 9.994, 20.571], [4.64, 3.063, 22.883], [4.638, 10.066, 22.892], [9.891, 6.566, 22.886], [1.867, 1.313, 24.642], [9.564, 4.818, 24.703], [2.153, 10.105, 20.562], [8.531, 4.649, 20.434], [8.42, 6.563, 24.279], [5.754, 1.315, 23.181], [9.562, 1.309, 24.698], [8.418, 3.064, 24.284], [2.234, 2.183, 16.093], [1.914, 3.067, 22.69], [1.995, 3.089, 20.567], [1.675, 6.919, 17.206], [7.17, 3.064, 22.698], [3.273, 1.335, 20.948], [9.89, 3.067, 22.894], [8.572, 1.212, 20.89], [9.95, 1.202, 19.255], [9.884, 10.063, 22.881], [7.123, 8.313, 24.648], [10.047, 4.981, 19.083], [1.914, 10.06, 22.689], [1.918, 6.563, 22.69], [7.438, 2.918, 20.609], [7.397, 6.598, 20.556], [4.309, 1.318, 24.702], [7.346, 3.442, 17.344], [3.166, 6.562, 24.277], [3.296, 4.854, 20.774], [4.65, 1.358, 19.51], [2.213, 6.598, 20.629], [0.8, 10.056, 19.083], [1.096, 4.94, 17.375], [10.421, 1.34, 17.205], [0.505, 4.817, 23.175], [1.57, 6.476, 12.778], [1.871, 8.315, 24.646], [7.794, 6.926, 14.397], [0.825, 8.356, 21.054], [8.418, 10.062, 24.278], [7.12, 1.317, 24.657], [9.994, 8.36, 19.379], [6.029, 2.896, 18.996], [4.311, 4.809, 24.697], [0.504, 8.317, 23.171], [5.752, 8.314, 23.178], [0.773, 4.854, 20.988], [3.37, 10.499, 18.727], [8.727, 9.949, 18.908], [3.591, 0.064, 15.405], [5.965, 6.573, 19.113], [0.587, 10.034, 15.074], [9.067, 4.403, 17.257], [4.739, 8.472, 18.556], [0.81, 6.656, 19.198], [0.167, 0.761, 12.57], [0.49, 3.072, 19.158], [3.399, 2.993, 18.971], [6.051, 4.74, 20.995], [2.095, 6.555, 15.292], [4.088, 10.232, 10.175], [5.329, 6.509, 15.068], [0.507, 3.208, 16.239], [5.37, 3.832, 12.371], [3.806, 2.27, 13.751], [5.966, 10.288, 19.059], [5.743, 4.683, 17.12], [3.034, 8.4, 17.108], [3.309, 8.364, 20.369], [1.988, 10.405, 16.468], [8.368, 2.451, 18.774], [4.711, 4.793, 19.071], [9.729, 2.442, 14.537], [8.693, 9.059, 15.961]]}, "structure_after_r2SCAN": {"cell_angstrom": [10.5, 10.5, 30.0], "elements": "O Si Si O O Si Si O O Si O O O O O O Si Si O O O O O Si O O O O O Si O O Si Si Si O O O O O Si O Si O O Si O Si O O O O O O Si Si Si O Si O Si O O O O O Si Si Si O O O O O Hf O O O O O Hf O Hf O Hf O O O O Hf O O O O O Hf O Hf Hf O Hf O O Hf Hf O O O O Hf O O Hf O O Hf Hf O Hf Hf O Hf Hf O O O Hf O O O O Hf O Hf O O Hf Hf O O O O O O O Pa O Ba O O O O O Ba Pa O Ba O O O O Pa O Pa O Ba", "tags": "1000100101101101111100110000111110100111001011001001100111001011001001112222122121212212112222211222212112121122122112121111112121122112221111111111111111111111111111", "positions_angstrom": [[10.374, 5.666, 14.423], [0.858, 0.258, 6.684], [0.683, 7.931, 6.336], [0.767, 7.976, 7.967], [8.039, 4.329, 14.235], [5.648, 7.048, 6.591], [1.409, 3.101, 6.749], [4.291, 6.122, 12.476], [6.904, 7.275, 5.539], [4.739, 1.224, 10.27], [8.147, 10.286, 11.669], [8.52, 2.298, 8.212], [7.688, 1.732, 13.26], [3.653, 6.371, 18.474], [2.857, 6.079, 8.056], [3.544, 2.294, 10.166], [3.023, 7.02, 11.992], [8.313, 2.724, 14.372], [2.724, 0.521, 12.237], [1.699, 9.251, 10.451], [10.346, 3.455, 6.491], [1.143, 9.414, 5.802], [7.532, 2.238, 15.721], [8.403, 9.232, 10.414], [4.306, 6.373, 5.935], [8.108, 4.556, 6.99], [7.948, 8.412, 7.623], [8.141, 2.042, 5.739], [8.52, 7.826, 11.154], [7.286, 2.44, 9.267], [9.038, 5.529, 12.114], [2.807, 6.96, 10.402], [5.265, 5.135, 11.516], [8.178, 8.204, 6.003], [7.278, 1.176, 11.815], [1.36, 10.481, 8.207], [1.685, 6.778, 5.808], [0.888, 2.24, 10.798], [6.946, 9.384, 9.642], [3.416, 8.553, 12.275], [8.206, 0.493, 6.292], [6.148, 6.028, 7.739], [8.881, 5.687, 13.746], [6.993, 0.261, 7.387], [1.894, 4.086, 14.31], [3.018, 9.798, 11.287], [1.627, 2.932, 8.336], [8.802, 3.104, 6.815], [9.812, 9.488, 9.641], [5.395, 8.51, 7.32], [6.852, 3.969, 9.241], [7.94, 2.121, 10.703], [4.601, 5.161, 10.016], [9.749, 0.4, 6.806], [2.838, 5.842, 6.462], [1.995, 2.896, 9.922], [8.138, 6.273, 10.977], [6.601, 6.062, 11.385], [6.639, 9.308, 8.056], [1.596, 1.596, 6.116], [1.486, 5.636, 14.102], [2.412, 4.269, 6.176], [5.664, 1.079, 11.672], [5.887, 1.6, 9.179], [9.667, 7.594, 5.813], [8.064, 9.692, 5.297], [3.105, 5.61, 9.586], [0.899, 9.18, 9.058], [7.376, 5.182, 8.308], [8.354, 5.945, 9.382], [9.143, 6.698, 18.839], [2.123, 4.504, 10.191], [5.004, 6.564, 22.746], [4.674, 8.314, 24.557], [3.525, 10.064, 24.132], [7.482, 4.814, 24.511], [8.933, 8.316, 20.743], [9.927, 8.317, 24.555], [7.525, 10.068, 22.552], [1.126, 1.315, 20.835], [0.861, 1.314, 23.025], [0.503, 8.19, 17.135], [6.118, 4.814, 23.033], [6.433, 8.347, 20.842], [3.528, 3.064, 24.129], [2.23, 4.82, 24.508], [6.188, 8.291, 16.801], [7.531, 6.558, 22.55], [6.351, 1.337, 20.931], [7.73, 9.999, 20.429], [5.001, 3.064, 22.738], [5.0, 10.067, 22.747], [10.252, 6.568, 22.742], [2.229, 1.314, 24.498], [9.926, 4.82, 24.558], [2.517, 10.096, 20.421], [8.855, 4.646, 20.258], [8.781, 6.565, 24.135], [6.116, 1.316, 23.036], [9.924, 1.31, 24.553], [8.779, 3.065, 24.14], [2.46, 2.089, 16.055], [2.276, 3.068, 22.545], [2.341, 3.077, 20.415], [2.029, 6.899, 17.086], [7.531, 3.065, 22.553], [3.635, 1.324, 20.823], [10.252, 3.068, 22.749], [8.934, 1.212, 20.774], [10.287, 1.198, 19.121], [10.245, 10.064, 22.736], [7.485, 8.314, 24.503], [10.406, 4.993, 18.948], [2.276, 10.062, 22.544], [2.28, 6.564, 22.545], [7.79, 2.904, 20.473], [7.745, 6.604, 20.406], [4.67, 1.319, 24.557], [7.651, 3.441, 17.235], [3.528, 6.563, 24.133], [3.624, 4.854, 20.63], [4.996, 1.348, 19.376], [2.561, 6.606, 20.494], [1.156, 10.059, 18.946], [1.38, 4.946, 17.248], [10.702, 1.293, 17.073], [0.866, 4.818, 23.03], [1.704, 6.411, 12.696], [2.232, 8.316, 24.502], [8.07, 6.949, 14.299], [1.171, 8.357, 20.914], [8.779, 10.064, 24.134], [7.482, 1.319, 24.512], [10.352, 8.367, 19.247], [6.353, 2.925, 18.871], [4.672, 4.81, 24.552], [0.865, 8.318, 23.027], [6.114, 8.316, 23.033], [1.103, 4.846, 20.828], [3.746, 10.442, 18.635], [9.079, 9.944, 18.78], [3.699, -0.044, 15.231], [6.288, 6.587, 18.994], [0.75, 10.038, 14.936], [9.404, 4.34, 17.137], [5.08, 8.483, 18.421], [1.164, 6.672, 19.06], [0.214, 0.74, 12.504], [0.841, 3.058, 18.975], [3.754, 2.984, 18.868], [6.389, 4.751, 20.846], [2.358, 6.513, 15.163], [4.132, 10.213, 10.142], [5.613, 6.521, 14.912], [0.781, 3.177, 16.166], [5.435, 3.806, 12.325], [3.949, 2.185, 13.717], [6.32, 10.28, 18.916], [6.074, 4.704, 17.011], [3.352, 8.406, 17.007], [3.655, 8.34, 20.26], [2.143, 10.321, 16.346], [8.676, 2.405, 18.646], [5.063, 4.794, 18.97], [9.894, 2.489, 14.489], [8.906, 8.988, 15.881]]}, "run_times": ["melt and quench of 2 cells with the learned potential PET-MAD, 64 runs (166 atoms): 2,533 to 7,048 s each on 4 vCPUs (AMD EPYC, Intel Xeon).", "r²SCAN relaxation, 128 runs (166 atoms): 292 to 1,799 s each on 16 vCPUs (AMD EPYC, Intel Xeon).", "HSE06 single point, 4 runs (166 atoms): 450 to 884 s each on 16 vCPUs (AMD EPYC, Intel Xeon)."]}